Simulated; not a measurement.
{"formula": "Ra2AsI", "space_group": "R-3m", "property": "spin–orbit splittings at the band edges", "method": {"name": "r²SCAN with spin–orbit coupling", "program": "dft", "known_error": "In our tests on 11 semiconductors with no atom heavier than tellurium, r²SCAN's split-off energies were typically 5% under the measured ones (in Carrier and Wei, arXiv:cond-mat/0403409), while its gaps are usually too narrow, and its spin splittings have had only one test against measurement (Sakano et al., arXiv:1205.3005)."}, "notes": ["The bands, and so the gap, were made self-consistent with spin–orbit coupling, with no atom moved.", "The crystal has an inversion, which with time reversal keeps every level twofold, so no band's spins are split.", "Coordinates of k are in the reciprocal axes of the conventional cell.", "The remaining notes are on the crystal's structure and ground state.", "Nearly all the compounds of Ra from which the hull is built are copies of like elements' compounds, so a missing competing phase is likelier than usual.", "The gap in r²SCAN+rVV10 is typically 20 to 30% too narrow, by our tests.", "With spin–orbit coupling a gap in r²SCAN+rVV10 is usually too narrow, so it needn't be nearer the real one than the gap without."], "values": {"r²SCAN_gap_without_the_coupling_eV": 1.5, "r²SCAN_gap_with_the_coupling_eV": 1.39, "valence_top_at": "zone-boundary point k = (0, 0.5, 1)", "conduction_bottom_at": "zone-boundary point k = (0, 0.5, 1)", "valence_spin_splitting_meV": 0, "valence_spin_splitting_coefficient_α_eV_Å": 0, "conduction_spin_splitting_meV": 0, "conduction_spin_splitting_coefficient_α_eV_Å": 0}, "structure": {"cell": {"a": 4.948, "c": 25.495}, "sites": [["Ra", "6c", 0, 0, 0.2648], ["As", "3a", 0, 0, 0], ["I", "3b", 0, 0, 0.5]], "relaxed_in": "r²SCAN+rVV10", "starting_structure": "a guess, made by putting other elements into another crystal's structure, with its cell estimated from like compounds, by learned potentials and a fit to DFT's volumes"}, "ground_state": {"method": "r²SCAN+rVV10", "program": "dft", "energy_above_hull_meV_per_atom": 0, "magnetic_order": "none"}, "notes_on_the_results": {"notes": ["Without the coupling, neither edge is a threefold level that lies clear of the other bands, so no split-off energy is given."]}, "run_times": {"this_property": ["r²SCAN single point, 2 runs (4 atoms): 8 s (50 k-points) and 22 s (256 k-points) on 4 vCPUs (Intel Xeon).", "r²SCAN single point with band energies, 3 runs (4 atoms, 50 k-points): from 12 s (bands at 20 k-points) to 14 s (bands at 24 k-points) on 4 vCPUs (Intel Xeon), summing to 39 s.", "r²SCAN+SOC single point with band energies (4 atoms, 50 k-points, with a search for the band edges over many further k-points): 59 s on 16 vCPUs (Intel Xeon).", "Together these used 20 vCPU-minutes."]}}